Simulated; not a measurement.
{"formula": "Y3Mg2Au3Zn", "space_group": "Amm2", "property": "electric field gradients and quadrupole couplings", "method": {"name": "r²SCAN", "program": "dft", "known_error": "These runs use's own PAW data, which differ from the ground state's."}, "notes": ["The gradients are for atoms at rest. Vzz is the tensor's principal value of largest size. A coupling is the size of eQVzz/h, for the isotope's tabulated quadrupole moment Q (Stone, IAEA, INDC(NDS)-0833, 2021). A site's number counts its element's sites in the structure's order.", "Spin–orbit coupling is left out, which can move the gradients at and beside Au. In our tests it moved some heavy elements' by next to nothing, and Bi's in Bi₂Se₃ by over half."], "caution": "Some of these results are doubtful; see the notes after them.", "structure": {"cell": {"a": 4.029, "b": 13.064, "c": 7.49}, "sites": [["Y", "2a", 0, 0, 0], ["Y", "4d", 0, 0.1987, 0.3639], ["Mg", "4e", 0.5, 0.1211, 0.6969], ["Au", "2a", 0, 0, 0.5697], ["Au", "4e", 0.5, 0.1688, 0.0699], ["Zn", "2b", 0.5, 0, 0.3225]], "relaxed_in": "r²SCAN", "starting_structure": "a guess, made by putting other elements into another crystal's structure, and relaxing or resizing it with learned potentials"}, "values": {"sites": {"Y1": {"Vzz_1e21_V_per_m2": 3.37, "asymmetry": 0.35}, "Y2": {"Vzz_1e21_V_per_m2": 2.22, "asymmetry": 0.9}, "Mg": {"Vzz_1e21_V_per_m2": 0.35, "asymmetry": 0.53, "isotope": "25Mg", "quadrupole_coupling_size_MHz": 1.69, "highest_NQR_line_MHz": 0.484}, "Au1": {"Vzz_1e21_V_per_m2": -6.83, "asymmetry": 0.44, "Vzz_axis": "along c", "isotope": "197Au", "quadrupole_coupling_size_MHz": 90.4, "highest_NQR_line_MHz": 46.7}, "Au2": {"Vzz_1e21_V_per_m2": 17.3, "asymmetry": 0.67, "Vzz_axis": "along a", "isotope": "197Au", "quadrupole_coupling_size_MHz": 228, "highest_NQR_line_MHz": 122}, "Zn": {"Vzz_1e21_V_per_m2": 0.53, "asymmetry": 0.01, "isotope": "67Zn", "quadrupole_coupling_size_MHz": 1.55, "highest_NQR_line_MHz": 0.466}}}, "ground_state": {"method": "r²SCAN", "program": "dft", "energy_above_hull_meV_per_atom": 0, "magnetic_order": "none"}, "notes_on_the_results": {"notes": ["By Löwdin's projections in the DFT code, Au1's d orbitals hold 9.72 electrons, and dxy + dx²−y² − (dxz + dyz)/2 − dz² is +0.02, with z along the axis of Vzz; Au2's d orbitals hold 9.61 electrons, and dxy + dx²−y² − (dxz + dyz)/2 − dz² is +0.02, with z along the axis of Vzz. These counts move charge from anions to cations, so they compare only between sites with like neighbours, and to about 0.03 electron. A positive imbalance makes Vzz more positive, but uneven p orbitals, which aren't counted, often outweigh it.", "The gradient at Au1 and Au2 is less sure than the known error says. Those of linear gold(I) were 11 to 38% too small, and those of square-planar gold(III) up to 1.9 mm/s off, most of all where the measured one is near zero.", "At Y1, Y2, Mg and Zn, a coarser mesh of k-points may change the gradient by up to a quarter, or by 0.04 × 10²¹ V/m² where it is small.", "Where the asymmetry is near 1, Vzz's sign and axis say little."]}, "run_times": {"this_property": ["r²SCAN single point with electric field gradients (9 atoms, 2,112 k-points): 5.1 min on 4 vCPUs (Intel Xeon).", "r²SCAN single point with electric field gradients on a coarser k-mesh as a check (9 atoms, 1,040 k-points): 2.2 min on 4 vCPUs (Intel Xeon).", "r²SCAN single point (9 atoms, 480 k-points): 50 s on 4 vCPUs (AMD EPYC).", "Together these used 33 vCPU-minutes."]}}